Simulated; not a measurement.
{"formula": "Lu2WO6", "space_group": "P2/c", "property": "point defect", "of": {"defect": "interstitial Lu"}, "method": {"name": "DD-RSH-CAM supercell at one k-point, with the atoms held where r²SCAN left them after a search in PBEsol, and corrected for its size", "program": "VASP 6.6.1, with our DFT code for the band gap and the permittivities, and pydefect 0.10.1 for the correction"}, "notes": ["Charges from +3 to +1 were calculated, in a supercell of 72 atoms whose images lie 9.2 Å apart. There, at one mean-value k-point, away from Γ, VASP relaxed seven defect structures with PBEsol, and then, with r²SCAN, the best at each charge that the defect held. A relaxation stops, often at its first step in the second functional, once it is predicted to gain under 4 meV more in the first or 8 meV in the second, and that gain is counted. One that runs out of steps may have up to 50 meV left. The size correction (after Kumagai and Oba) uses a static permittivity of 16 to 29 by axis.", "Each charge's spin was chosen at a k-point that splits degenerate levels, and in PBEsol unless another came close there, so a higher one may be the true one. Only its likeliest places were calculated, so a lower one may have been missed. Only the nearest neighbours are listed, so longer bonds may be left out.", "The remaining notes are on the crystal's structure and ground state.", "In a wide-gap oxide of Ti, V, Nb, Ta, Mo or W, the gap in r²SCAN is typically 0 to 15% below the measured edge of absorption, by our tests.", "With spin–orbit coupling a gap in r²SCAN is usually too narrow, so it needn't be nearer the real one than the gap without."], "caution": "Some of these results are doubtful; see the notes after them.", "structure": {"cell": {"a": 7.536, "b": 5.258, "c": 11.195, "beta": 104.74}, "sites": [["Lu", "2e", 0, 0.1833, 0.25], ["Lu", "2f", 0.5, 0.2395, 0.25], ["Lu", "4g", 0.2963, 0.3167, 0.9213], ["W", "4g", 0.2213, 0.2438, 0.6132], ["O", "4g", 0.012, 0.142, 0.8863], ["O", "4g", 0.1326, 0.3466, 0.4499], ["O", "4g", 0.2105, 0.4827, 0.2291], ["O", "4g", 0.2894, 0.036, 0.7744], ["O", "4g", 0.3476, 0.0332, 0.0696], ["O", "4g", 0.4396, 0.4588, 0.604]], "relaxed_in": "r²SCAN", "starting_structure": "a measured one from the Crystallography Open Database"}, "values": {"host_band_gap_eV": 5.84, "stable_charges": [3, 2, 1, 0], "further_charges_may_be_stable": true, "transition_levels": [{"charges": "+3/+2", "above_valence_band_eV": 3.88, "below_conduction_band_eV": 1.96}, {"charges": "+2/+1", "above_valence_band_eV": 5.12, "below_conduction_band_eV": 0.72}, {"charges": "+1/0", "above_valence_band_eV": null, "below_conduction_band_eV": null}]}, "ground_state": {"method": "r²SCAN", "program": "our DFT code", "energy_above_hull_meV_per_atom": 0, "magnetic_order": "none"}, "notes_on_the_results": {"notes": ["VASP then ran DD-RSH-CAM on three of the defect's structures and on the perfect cell, with the atoms held. Those are the states that were stable in r²SCAN or might become so, and the hybrid hasn't tested any other charge. The valence-band top is the perfect cell's highest level, moved by r²SCAN's step from its k-point to the true top, and the gap of 5.8 eV is DD-RSH-CAM's by our DFT code. These values leave out spin–orbit coupling, which narrows the ground state's gap by 0.16 eV. DD-RSH-CAM's share of exact exchange falls from 100% at short range to 22% at long range, which is the inverse of the crystal's electronic permittivity, and is half way between at 0.3 Å. Where a band edge is made of d levels whose shell isn't full, DD-RSH-CAM's gap can be far too wide: by 1 to 3 eV in the monoxides from MnO to NiO (Liu et al., 2020, J. Phys.: Condens. Matter 32, 015502). In our tests it is 0.7 eV too wide in TiO₂, whose shell is empty, and in LiCoO₂, whose cobalt has no moment, it is 6.5 eV where HSE06 gives 4.2.", "As the Fermi level rises through the gap, the defect's charge goes from +3 to +2, then +1, then 0. (+3/+2) lies 3.88 eV above the valence-band top and 1.96 eV below the conduction-band bottom. (+2/+1) lies 5.12 eV above the valence-band top and 0.72 eV below the conduction-band bottom. (+1/0) isn't settled: at a charge of 0, its electron might trap itself in so polar a crystal, and no distortion that would trap it was calculated. It isn't known whether the defect can turn negative.", "Counting from the valence-band top, the study from r²SCAN's energies, in HSE06's gap of 4.7 eV, has (+3/+2) at 3.42 eV; (+2/+1) at 4.10 eV; (+1/0) not settled. That puts (+3/+2) 1.30 eV and (+2/+1) 0.61 eV below HSE06's conduction-band bottom.", "At a charge of +3, it has 6 O at 2.07 to 2.29 Å. At a charge of +2, with one unpaired electron and 83% of the atoms' spin on one W, it has 6 O at 2.09 to 2.29 Å. At a charge of +1, it has 6 O at 2.11 to 2.31 Å.", "At a charge of +1, DD-RSH-CAM leaves a force of 1.2 eV/Å, net of any in the perfect cell, on an atom, so that state might gain up to some tenths of an eV by relaxing.", "The remaining notes are on the crystal's structure and ground state.", "Learned potentials relaxed some other structures of this formula and put them higher, and DFT didn't calculate them, so one may still be lower.", "The ground state's band edges weren't searched for again with spin–orbit coupling, so its gap with that may be too wide."], "on_the_method": {"known_error": "This sort of defect wasn't checked systematically, but donors' levels deeper than 0.1 eV were 0.4 eV from measured ones on average, and anion vacancies' 0.2 eV."}}, "run_times": {"this_property": ["Our DFT code, r²SCAN DFPT permittivity and Born charges with their ground state (36 atoms, 24 k-points, further k-points of its own for the field's response): 97 s on 4 vCPUs (AMD EPYC 9R45).", "Our DFT code, RPA@r²SCAN dielectric matrix at one q-point with its ground state (36 atoms, 2 k-points, 1,790 empty bands, 150 eV screening cutoff): 3.6 min on 16 vCPUs (Intel Xeon).", "Our DFT code, DD-RSH-CAM single point (36 atoms, 12 k-points): 2.6 min on 16 vCPUs (AMD EPYC).", "Our DFT code, DD-RSH-CAM's screened stand-in single point with band energies (36 atoms, 12 k-points, bands at 3 k-points): 4.3 min on 16 vCPUs (AMD EPYC).", "Our DFT code, r²SCAN single point (36 atoms, 24 k-points): 49 s on 4 vCPUs (Intel Xeon Platinum 8488C).", "Our DFT code, HSE06 single point with band energies (36 atoms, 12 k-points, bands at 3 k-points): 3.9 min on 16 vCPUs (AMD EPYC).", "Our DFT code, r²SCAN single point with band energies (36 atoms, 50 k-points, bands at 4 k-points): 32 s on 4 vCPUs (Intel Xeon 6975P-C).", "Our DFT code, r²SCAN DFPT Γ-point phonons, permittivity and Born charges with their ground state (36 atoms, 24 k-points, further k-points of its own for the field's response): 1.8 min on 16 vCPUs (AMD EPYC).", "pydefect, finite-size charge corrections, 13 runs: 2 to 3 s each on 4 vCPUs (AMD EPYC), summing to 35 s.", "Its runs, timed or not, include those on the perfect crystal, and the semilocal search for the defect's structures."]}}